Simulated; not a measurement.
{"formula": "Li8CoO6", "space_group": "P6_3cm", "property": "piezoelectric response", "method": {"name": "r²SCAN+U (U = 2.3 eV on Co), from the Berry phases and stresses of strained cells, the Born charges and the vibrations at Γ, at 0 K, with those charges from Berry phases, and with the electronic permittivity in HSE06, in its magnetic order", "program": "dft", "known_error": "In our tests of r²SCAN on three crystals like wurtzite, d₃₃ was 2 to 20% from the measured one, and a soft crystal's coefficients, or those whose electrons' and atoms' parts largely cancel, can be much further off; none of those tests was on a magnet."}, "notes": ["Perturbation theory here doesn't take r²SCAN with spin, so the electronic permittivity, on which k² and g rest in part, is HSE06's. In our tests HSE06's electronic permittivity was 5% below the measured one in MnO, and 7 to 25% below PBEsol+U's in four oxides.", "The coefficients are the independent ones of one domain, in Voigt's notation, with x along a and y in the plane of a and b. e is for a held strain, and d for a free crystal. Both change sign in the inverted crystal.", "The remaining notes are on the crystal's structure and ground state.", "In our tests on oxides, the gap in r²SCAN with a U missed measured ones by 0.5 eV on average, and was about as often too wide as too narrow.", "r²SCAN+U can choose the wrong magnetic order, or give one to a crystal that really has none."], "caution": "Some of these results are doubtful; see the notes after them.", "values": {"largest_longitudinal_e_C_per_m2": 0.11, "largest_longitudinal_d_pC_per_N": 0.6, "largest_shear_d_pC_per_N": 0.8, "size_of_hydrostatic_d_pC_per_N": 1.5, "largest_longitudinal_g_mV_m_per_N": 8.9, "largest_thickness_coupling_k2_percent": 0.1, "largest_shear_thickness_coupling_k2_percent": 0.1, "largest_clamped_film_e31f_C_per_m2": 0.12, "largest_harvesting_figure_GPa": 0.2, "e_C_per_m2": {"e15": -0.05, "e31": -0.14, "e33": -0.08}, "d_pC_per_N": {"d15": -0.8, "d31": -0.7, "d33": -0.1}, "elastic_constants_GPa": {"C11": 146, "C12": 51.0, "C13": 45.4, "C33": 144, "C44": 57.2}}, "structure": {"cell": {"a": 5.475, "c": 10.711}, "sites": [["Li", "4b", "1/3", "2/3", 0], ["Li", "6c", 0.3135, 0, 0.139], ["Li", "6c", 0.3912, 0, 0.7788], ["Co", "2a", 0, 0, 0.4106], ["O", "2a", 0, 0, 0.2395], ["O", "4b", "1/3", "2/3", 0.1902], ["O", "6c", 0.3123, 0, 0.9575]], "relaxed_in": "r²SCAN+U (U = 2.3 eV on Co)", "starting_structure": "a calculated one from the Materials Project"}, "ground_state": {"method": "r²SCAN+U", "program": "dft", "energy_above_hull_meV_per_atom": 26, "magnetic_order": "ferromagnetic", "kind_of_order_is_decided_in_this_method": false}, "notes_on_the_results": {"notes": ["The longitudinal e is largest in size along any direction 45° from c, at −0.11 C/m². Of that, −0.05 comes from the electrons with the atoms held, and −0.06 from the atoms' shifts, to which the vibration at 438 cm⁻¹ (60% O and 39% Li, by kinetic energy) gives −0.07.", "A plate's most nearly longitudinal thickness vibration has a coupling k² of up to 0.1%, with the plate's normal along any direction 44° from c. Along it, the static permittivity with the cell held is 7.6, and the stiffness against stretching is 153 GPa. A shear thickness vibration's k² is up to 0.1%, with the normal along any direction normal to c. Its motion is along (x, y, z) = (0.00, 0.00, 1.00) if the normal lies along x, with an e of 0.05 C/m² in size and a stiffness at zero field of 57.2 GPa. The static permittivity along that normal is 7.5.", "In a film that its substrate holds in the plane, the transverse coefficient e₃₁,f, which is the charge on its faces for a stretch in the plane, is up to 0.12 C/m² in size, with the film's normal along c. With that normal, e₃₁,f is −0.12 C/m² for any stretch in the plane. Of the −0.12, −0.17 comes from the electrons with the atoms held, and +0.05 from the atoms' shifts, to which the vibration at 540 cm⁻¹ (79% Li and 21% O, by kinetic energy) gives +0.10. The harvesting figure e₃₁,f²/ε is up to 0.20 GPa, with the normal along c, where the film's relative permittivity is 7.7.", "In size, the largest longitudinal d is 0.6 pC/N, along any direction 53° from c. The largest voltage coefficient g of a plate with electrodes on its faces, which is d over the free crystal's permittivity, both along its normal, is 8.9 mV m/N, along any direction 53° from c. The largest shear coefficient of any cut is 0.8 pC/N in size, with the field along any direction normal to c, and the shear in a plane that contains the field. The hydrostatic coefficient, which is the polarisation that an equal pressure on all sides gives, is 1.5 pC/N in size. For a field along the polar axis, in whichever sense gives the larger result, the least of the three principal strain coefficients is 0.1 pC/N. That is no further from zero than its error of 0.8 pC/N, so its sign isn't settled.", "For comparison, the crystal was relaxed again and calculated wholly in PBEsol, with a U of 3.32 eV on Co. Its volume there is 0.2% larger. Its gap on the k-mesh is then 0.96 eV. That gives a largest longitudinal e of 0.12 C/m² and d of 0.7 pC/N. That relaxation, and any run in PBEsol with phonons or Berry phases, count in this record's times, but not in its values."]}, "run_times": {"this_property": ["r²SCAN+U finite-difference Γ-point phonons with their ground state (30 atoms, 75 k-points, spin-polarised): 2.6 min on 16 vCPUs (Intel Xeon 6975P-C).", "r²SCAN+U single point with Berry-phase polarisation, 14 runs (30 atoms, 108 k-points, spin-polarised): 18 s to 2.2 min each on 4 vCPUs, summing to 14 min.", "r²SCAN+U single point with Berry-phase polarisation, 7 runs (30 atoms, 108 k-points, spin-polarised): 11 to 31 s each on 16 vCPUs (AMD EPYC), summing to 2.4 min.", "r²SCAN+U single point with Berry-phase polarisation, 5 runs (30 atoms, 108 k-points, spin-polarised): 4 s each on one H100 GPU, summing to 20 s.", "HSE06 single point (30 atoms, 32 k-points, spin-polarised): 43 s on 16 vCPUs (AMD EPYC 9R45).", "HSE06 DFPT permittivity and Born charges with their ground state (30 atoms, 32 k-points, further k-points of its own for the field's response, spin-polarised): 5.0 min on 32 vCPUs (AMD EPYC).", "PBEsol+U single point, 3 runs (30 atoms, spin-polarised): from 11 s (75 k-points) to 73 s (192 k-points) on 4 vCPUs, summing to 2.1 min.", "PBEsol+U relaxation, 2 runs (30 atoms, spin-polarised): 21 s (75 k-points, 6 steps) and 27 s (81 k-points, 2 steps) on 4 vCPUs.", "PBEsol+U single point with band energies (30 atoms, 196 k-points, bands at 61 k-points, spin-polarised): 4 s on one H100 GPU.", "PBEsol+U single point with band energies (30 atoms, 196 k-points, bands at 8 k-points, spin-polarised): 32 s on 4 vCPUs (Intel Xeon 6975P-C).", "PBEsol+U DFPT Γ-point phonons, permittivity and Born charges with their ground state (30 atoms, 108 k-points, further k-points of its own for the field's response, spin-polarised): 11 s on one H100 GPU.", "PBEsol+U single point with Berry-phase polarisation, 4 runs (30 atoms, 108 k-points, spin-polarised): 12 to 39 s each on 4 vCPUs, summing to 1.7 min.", "PBEsol+U single point with Berry-phase polarisation (30 atoms, 108 k-points, spin-polarised): 18 s on 16 vCPUs (Intel Xeon).", "Together these used 5.5 vCPU-hours and 34 s of an H100."]}}